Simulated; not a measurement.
{"formula": "Ni3Ir", "space_group": "P6_3/mmc", "property": "magnetic ground state among collinear orders", "method": {"name": "r²SCAN", "program": "dft", "known_error": "On metals of V to Ni other than oxides and halides in our tests, it told rightly whether a magnet has a net moment or is an antiferromagnet in 82 of 96, made strong magnets' net moments 14% too large on average, and gave moments to 13 of 22 that have no magnetic order. Its competing phases and elements may have used any of our builds. Put on one zero, their energies agreed within 0.13 meV per atom in nine of ten, but about one magnetic run in fifty ended in another state."}, "notes": ["The moments are spins alone, and a site's is that within a sphere whose radius is about 0.4 of its atom's shortest bond.", "The values with spin–orbit coupling rest on a further run, with no atom moved and the spins started along c. All the others leave it out.", "Moments that are too large can reverse the polarisation's sign, as they do in iron.", "In our tests r²SCAN made most magnetic metals' net moments too large, a few by over half. A weak moment can be several times too large, and even a large one may not be real.", "The magnetic orders were compared without spin–orbit coupling, which is strong on Ir, and can change which is lowest."], "caution": "Some of these results are doubtful; see the notes after them.", "structure": {"cell": {"a": 5.092, "c": 4.147}, "sites": [["Ni", "6h", 0.8351, 0.6702, 0.25], ["Ir", "2c", "1/3", "2/3", 0.25]], "relaxed_in": "r²SCAN", "starting_structure": "a calculated one from the Alexandria database"}, "values": {"magnetic_order": "ferromagnetic", "kind_of_order_is_decided_in_this_method": true, "net_moment_μB_per_formula_unit": 3.5, "magnetisation_T": 0.88, "site_moments_μB": {"Ni": 0.91, "Ir": 0.93}, "spin_polarisation_at_fermi_level_percent": -76, "with_spin_orbit": {"sizes_of_spin_moments_μB": {"Ni": 0.89, "Ir": 0.88}, "net_spin_moment_μB_per_formula_unit": 3.39}, "without_it_on_the_same_k_points": {"sizes_of_spin_moments_μB": {"Ni": 0.93, "Ir": 0.94}, "net_spin_moment_μB_per_formula_unit": 3.56}, "list_of_orders": [{"order": "parallel spins", "energy_meV_per_magnetic_atom": 0}, {"order": "spins opposed in 4/9 of the Ni–Ni pairs at 2.53 Å and 1/6 of the Ir–Ni pairs at 2.55 Å (0.5 μB on Ni and 0.5 μB on Ir)", "energy_meV_per_magnetic_atom": 42}, {"order": "spins opposed in 1/3 of the Ni–Ni pairs at 2.53 Å and 1/4 of the Ir–Ni pairs at 2.55 Å (0.6 μB on Ni and 0.2 μB on Ir)", "energy_meV_per_magnetic_atom": 52}]}, "ground_state": {"method": "r²SCAN", "program": "dft", "energy_above_hull_meV_per_atom": 54}, "notes_on_the_results": {"notes": ["By their coarse meshes of k-points, the list's energies can be several meV off.", "The polarisation is averaged over about 0.1 eV, and is negative since it favours the minority spin.", "Another structure of this formula, one from Alexandria in space group Pnma, lies 39 meV per atom below the crystal.", "This is the lowest state found from 11 collinear starts. The list's distances and energies, per Ni or Ir atom, are from rougher runs with fewer k-points, on the structure relaxed from parallel spins. With the two compared states relaxed and with the full k-points, the best other state lies 40 meV per Ni or Ir atom higher. The list leaves out further states, from +54 up."]}}